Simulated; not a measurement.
{"formula": "La4SnBi2Se", "space_group": "P2/m", "property": "optical response and colour of a metal", "method": {"name": "r²SCAN+rVV10", "program": "dft", "known_error": "In our tests on 21 metals, its reflectance near 633 nm missed the measured one by 4 percentage points in the median, but by 19 to 28 in copper, TiN and AuAl₂, and in an earlier test by 38 in VN."}, "notes": ["The spectrum is that of independent particles, without local fields or spin–orbit coupling. The free electrons' damping isn't calculated, but taken as 0.1 eV. The transitions between bands are smeared by 0.1 eV, and their lifetimes, which would smooth peaks and dips, are left out.", "A reflectance is a flat surface's at normal incidence, and the colour is that of its mirror reflection in daylight. They and ε are means over polarisations. The film is free-standing and has that mean ε, and the sunlight is AM1.5G. The sphere is far smaller than the wavelength, and a value for a range is a mean over photon energy. The dip is the lowest clear local minimum from 390 to 750 nm, and its place is only rough.", "r²SCAN+rVV10 misplaces the f levels of La, so the transitions from or to them are unreliable.", "The lowest plasmon is taken as the first energy at which ε₁ rises through zero with an ε₂ under 2, or under 5 if that zero is sharp. The strongest peak of energy loss can lie far higher. Over 8 eV ε₁ often grazes zero, so the plasmon can be many eV wide, and another zero could have counted. Its energy hasn't been tested against measurement."], "structure": {"cell": {"a": 7.929, "b": 4.59, "c": 7.963, "beta": 109.42}, "sites": [["La", "2m", 0.2528, 0, 0.759], ["La", "2n", 0.2497, 0.5, 0.2417], ["Sn", "1a", 0, 0, 0], ["Bi", "1f", 0, 0.5, 0.5], ["Bi", "1g", 0.5, 0, 0.5], ["Se", "1e", 0.5, 0.5, 0]], "relaxed_in": "r²SCAN+rVV10", "starting_structure": "a calculated one from the Alexandria database"}, "values": {"unscreened_plasma_energy_of_free_electrons_eV": 1.49, "least_unscreened_plasma_energy_over_polarisations_eV": 1.39, "polarisation_of_plasmon_and_onset": "in the direction in which the crystal conducts best", "lowest_plasmon_eV": 11.89, "interband_onset_eV": null, "reflectance_percent": {"450 nm": 36, "550 nm": 35, "633 nm": 34, "650 nm": 34}, "permittivity_at_633_nm": {"ε1": 6.9, "ε2": 8.8}, "dip_in_reflectance": {"wavelength_nm": 610, "reflectance_percent": 34}, "interband_ε2": {"0.5 eV": 24, "0.75 eV": 17, "1 eV": 13, "1.25 eV": 12, "1.5 eV": 11, "2 eV": 8.7, "3 eV": 11, "5 eV": 8.1}, "colour_CIELAB": {"L*": 65, "a*": 0, "b*": -2, "C*": 2}, "sunlight_absorbed_by_an_opaque_piece_percent": 62, "daylight_through_a_10_nm_film_percent": 42, "width_of_hyperbolic_range_eV": 0.0, "absorption_of_a_small_sphere_in_water_um2_per_um3": {"400 to 700 nm": 12, "700 to 1350 nm": 6.7}, "mean_interband_ε2_from_800_to_2500_nm": 15}, "ground_state": {"method": "r²SCAN+rVV10", "program": "dft", "energy_above_hull_meV_per_atom": 27, "magnetic_order": "none"}, "notes_on_the_results": {"notes": ["The free electrons' plasma energy is 1.49 eV (1.6 at 29° from c, 1.5 along b and 1.4 at 48° from a). The plasmon is given for light polarised in the direction in which the crystal conducts best. That polarisation's ε₁ first rises through zero at 0.26 eV, but with an ε₂ of 24 that is too damped to count as a plasmon. The lowest zero that is sharp, or has little loss, is the plasmon at 11.89 eV.", "Up to 8 eV, the mean ε₂ of the transitions between bands has a local peak of 11 at 3.0 eV. For light polarised in the direction in which the crystal conducts best, the ε₂ of the transitions between bands is already over 1 at 0.3 eV, the lowest energy that is looked at, so no onset is given. A clear window, in which it stays under 1 just above the plasmon, is looked for only where the plasmon lies under 5 eV.", "At 633 nm, depending on the polarisation, the reflectance runs from 32 to 36%, a contrast of 4 points.", "The absorption of a small sphere of it in water has no strong, clear peak between 0.5 and 5 eV, but rises to 58 μm² per μm³ by 5 eV. The sphere's plasmon needs ε₁ near −3.5 and a small ε₂.", "From 4.71 eV to 5.35 eV, ε₁ is negative for one polarisation and positive for another, and that is the widest of several such stretches. But to count as hyperbolic it has to be larger in size than ε₂ in both, and no such range is 0.05 eV wide. Within that stretch it comes nearest at 5.04 eV, where ε is −0.94 + 7.6i at 30° from c and 0.53 + 8.2i at 49° from a."]}, "run_times": {"this_property": ["r²SCAN+rVV10 single point with independent-particle optics (8 atoms, 240 k-points, 120-point k-mesh for the optics, 174 bands, k·p interpolation between the k-points): 49 s on 16 vCPUs (AMD EPYC)."]}}